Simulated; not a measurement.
{"subject": "A step of wet etching: the Ge–H bond of GeH₃–H, attacked in water by HO₂⁻, as an oxidant, with 3 further water molecules", "context": "The molecule can be a dissolved product of etching. The etchant is met in the SC-1 clean. Clusters and etchants are crossed systematically, so this needn't be a workable etch, and one step's rate isn't a film's etch rate.", "cluster_smiles": "[GeH3:1][H:2]", "etchant_smiles": "[O-:3][OH:4]", "numbered_atoms": "1 is the centre, 2 leaves it, and 3 or an atom like it attacks, and parts from 4. Protons on N, O, S and halogens are free to move, so the names are of the starting forms.", "total_charge": -1, "method": {"search": "A learned potential (OrbMol-v2), with a correction for the solvent that we fitted to DFT, searched at random for the complexes, intermediates and saddles, with protons passing directly or by way of the other molecules. It kept only paths on which the named etchant breaks the named bond, though a water may bind the centre too, and which leave the cluster's other bonds whole. So an attack by another of the molecules, on another bond or on a capping group may be faster. Most of that search ran on a quicker network that we taught to copy the potential, which then refined the lowest. A further search sought only a 1,2-shift, in which the oxidant's O binds one end of the bond, and the other end moves on to it as the oxidant splits. All structures are closed shells, so no path by way of radicals, or of the solid's own electrons and holes, was searched.", "structures_and_vibrations": "B3LYP-D4 in PySCF, in a C-PCM continuum of water with SMD's radii (but at least 2 Å for metals), then converged the lowest candidates, followed each saddle downhill to both its ends by relaxations in short steps, and gave the vibrations, by differences of its forces. Its basis is def2-SVP on H to F, and def2-TZVP on heavier atoms without the main groups' f functions, with diffuse functions on N, chalcogens and halogens. Every structure, vibration and energy here is from DFT or beyond. ", "energies": "Final energies are single points by PySCF, in the def2-TZVPD basis with density fitting, in SMD's continuum of water at 25 °C, with SMD18's radii for Br and I and at least 2 Å for each metal. Elements past Kr have def2's scalar-relativistic core potentials, and there is no other relativity, no spin–orbit coupling and no counterpoise correction. The second continuum is C-PCM, with 1.2 times the van der Waals radii (1.32 Å for H, and at least 2.4 Å for metals) and no surface tensions. The values in a vacuum are on the same structures. There most ions with two or more negative charges don't bind their last electrons, which only the basis holds in. CCSD(T) is a composite estimate of its basis limit in a vacuum, with ωB97M-V's solvation energy added: Hartree–Fock in quadruple zeta, MP2's correlation extrapolated from triple and quadruple zeta (both by PySCF), and Psi4's DLPNO-CCSD(T) less its local MP2 in triple zeta, with its normal cut-offs, but for a tight one on pairs and looser ones on triples. The bases are jun-cc-pV(n+d)Z for H, B to F and Al to Cl, cc-pwCVnZ for the d block, and aug-cc-pwCVnZ less its highest diffuse shell for the heavier p block, with core potentials from Cu on. The d block's outer cores and the heavier p block's d shells are correlated, and other cores are frozen. On 14 small reactions of ours, the local approximation was 0.014 eV (0.6% of their mean size) from canonical CCSD(T) on average, and at most 0.04 eV (3%), and bound every complex a little too weakly.", "charges_and_bond_orders": "Charges, Wiberg's bond orders (both in intrinsic atomic orbitals) and frontier levels are ωB97M-V's in SMD. Atoms are numbered by their lines in that point's own structure, and angles are in degrees.", "free_energies": "A free energy adds to each method's energy the zero-point and thermal terms of a rigid rotor and harmonic oscillator, with Grimme's free-rotor entropy for soft modes, at 1 mol/L. Each state is the lowest arrangement that was found for it, with no symmetry number or entropy of conformers, so values are for one bond. Changes of conformer and of hydrogen bonds, the moves of protons away from an intermediate's centre or within the reactants' and products' complexes, and a metal's uptake of water are all taken to be fast.", "barriers_and_rates": "The barrier is the largest rise in free energy along the path, from the separate reactants, their complex, or any intermediate that is reached before that rise's top. B3LYP-D4, with estimated thermal terms, judges which minima off the path are so reached. But where such a minimum seemed deep enough to raise the barrier, and its way in lay within about 30 kJ/mol of that top, ωB97M-V at 25 °C settles it for all methods. Every method's barrier is along the path that is lowest by ωB97M-V, which needn't be its own lowest. Rates are Eyring's, with no tunnelling or recrossing. The continuum is that of pure water at 25 °C at every temperature, which is a rough stand-in for a hot or concentrated bath, and its own entropy is counted in the energy. Bringing molecules together costs a gas's entropy here, so a barrier from the separate reactants probably grows too fast with temperature, by roughly 15 kJ/mol in 100 K, and these rates give no reliable activation energy."}, "known_errors": "These calculations missed their check against measurements, in every method. On 31 measured rates of molecules in water, ωB97M-V's barriers are 13 kJ/mol (17%) off on average, which is over a hundredfold in rate. It orders 49 of 53 clearly different pairs of molecules' rates rightly, but its differences are about as far off as the measured ones are large. Against 19 etch rates of Si, Ge and their compounds, each taken as one site's barrier, it's 27 kJ/mol (30%) off, and orders only 16 of 21 clear pairs rightly, so it doesn't predict selectivities. Its 22 activation energies are 30 kJ/mol (51%) too low on average. No molecule tested an oxidation, fluoride's attack on Si, or any bond of Si or Ge but Si–O, and nothing tested HfO₂, ZrO₂, a low-k film or any III–V compound but AlN. For bonds of Ge, ωB97M-V rightly makes SiGe slower than Si in TMAH, but with a barrier 40 kJ/mol (46%) too high. That of Ge in H₂O₂ is 57 (83%) too high, which wrongly makes it slower than Si there, though it really etches far faster. In our oxidations by peroxides, ωB97M-V is on average 14 kJ/mol (about 12% of the barrier) above CCSD(T) at 100 highest saddles whose O–O is over 1.7 Å, by up to 49, but on average level with it at 292 shorter ones. So a barrier with a long O–O is probably too high, and its choice between two mechanisms with unlike O–O lengths is unreliable. The products' complex is the lowest oxidised form that was found, which may lie further steps beyond the last saddle. In our own tests, three new searches in place of the one, with an earlier and less thorough way of following them up, moved 102 barriers by 4 kJ/mol (6%) on average, 13 of them by over 10, and by at most 26. Converging and vibrating the structures again in a triple-zeta basis on every atom moved 21 smaller cases' barriers by 1.2 kJ/mol (1.4%) on average, and by at most 4. The forces leave out the grid's response. Adding it, on a finer grid, moved 34 structures' free energies by 0.3 kJ/mol on average (0.4% of a typical barrier), and by at most 3.", "separate_reactants": {"about": "The zero of every level is the cluster alone at 1 mol/L, and the etchant together with its waters at 1 mol/L, each in the continuum. The etchant's waters are arranged as in a further search, for forms with fewer hydrogen bonds, whose softer vibrations lower the free energy. ", "cluster": {"centre": "Ge1", "centre's_charge": 0.4, "centre's_neighbours": [{"atoms": "Ge1–H2", "group": "H, which leaves", "length_ang": 1.539, "bond_order": 0.97, "charge": -0.1}, {"atoms": "Ge1–H3", "group": "H", "length_ang": 1.539, "bond_order": 0.97, "charge": -0.1, "angle_from_the_leaving_atom": 110}, {"atoms": "Ge1–H4", "group": "H", "length_ang": 1.539, "bond_order": 0.97, "charge": -0.1, "angle_from_the_leaving_atom": 109}, {"atoms": "Ge1–H5", "group": "H", "length_ang": 1.539, "bond_order": 0.97, "charge": -0.1, "angle_from_the_leaving_atom": 109}], "highest_filled_eV": -11.562, "lowest_empty_eV": 1.465}, "etchant_with_its_waters": {"molecules": "HO₂⁻ + 3 H₂O", "highest_filled_eV": -8.871, "imaginary_modes_counted_as_real_per_cm": ["54i"]}}, "mechanism": "oxidation in one step", "lowest_path_found": [{"point": "the reactants' complex", "molecules": "HO₂⁻ + GeH₄ + 3 H₂O", "free_energy_at_25_C_kJ_per_mol": {"ωB97M-V": 30.5, "PBE0-D3(BJ)": 29.0, "r²SCAN-D4": 30.5, "LC-ωPBE-D3(BJ)": 31.1, "CCSD(T)": 30.5, "ωB97M-V in C-PCM": 39.7}, "energy_without_thermal_terms_by_ωB97M-V_kJ_per_mol": -15.6, "centre": "Ge1", "centre's_charge": 0.4, "centre's_neighbours": [{"atoms": "Ge1–H2", "group": "H, which leaves", "length_ang": 1.539, "bond_order": 0.97, "charge": -0.09}, {"atoms": "Ge1–H8", "group": "H", "length_ang": 1.54, "bond_order": 0.96, "charge": -0.1, "angle_from_the_leaving_atom": 109}, {"atoms": "Ge1–H9", "group": "H", "length_ang": 1.538, "bond_order": 0.97, "charge": -0.1, "angle_from_the_leaving_atom": 110}, {"atoms": "Ge1–H10", "group": "H", "length_ang": 1.539, "bond_order": 0.97, "charge": -0.1, "angle_from_the_leaving_atom": 109}]}, {"point": "saddle 1", "what": "Between the two ends of its descents, Ge1–O4 forms, H2–O4 forms, Ge1–H2 breaks, O3–O4 breaks and H12 moves from O5 to O3.", "unstable_mode_per_cm": "780i", "that_mode_mostly_changes": ["H2–O4", "Ge1–H2"], "free_energy_at_25_C_kJ_per_mol": {"ωB97M-V": 152.9, "PBE0-D3(BJ)": 128.0, "r²SCAN-D4": 97.7, "LC-ωPBE-D3(BJ)": 178.5, "CCSD(T)": 131.6, "ωB97M-V in C-PCM": 159.8}, "energy_without_thermal_terms_by_ωB97M-V_kJ_per_mol": 105.5, "centre": "Ge1", "centre's_charge": 0.41, "centre's_neighbours": [{"atoms": "Ge1–H2", "group": "H, which leaves", "length_ang": 1.656, "bond_order": 0.61, "charge": 0.07}, {"atoms": "Ge1–O4", "group": "O(O)", "length_ang": 2.747, "bond_order": 0.2, "charge": -0.66, "hydrogen_bonds_accepted": 1, "angle_from_the_leaving_atom": 18}, {"atoms": "Ge1–H8", "group": "H", "length_ang": 1.544, "bond_order": 0.95, "charge": -0.09, "angle_from_the_leaving_atom": 107}, {"atoms": "Ge1–H9", "group": "H", "length_ang": 1.54, "bond_order": 0.96, "charge": -0.1, "angle_from_the_leaving_atom": 109}, {"atoms": "Ge1–H10", "group": "H", "length_ang": 1.539, "bond_order": 0.96, "charge": -0.09, "angle_from_the_leaving_atom": 110}], "other_changing_bonds": [{"atoms": "H2–O4", "length_ang": 1.284, "bond_order": 0.34}, {"atoms": "O3–O4", "length_ang": 1.803, "bond_order": 0.6}]}, {"point": "the products' complex", "molecules": "GeH₃O⁻ + 4 H₂O", "free_energy_at_25_C_kJ_per_mol": {"ωB97M-V": -325.7, "PBE0-D3(BJ)": -328.4, "r²SCAN-D4": -329.6, "LC-ωPBE-D3(BJ)": -326.4, "CCSD(T)": -336.2, "ωB97M-V in C-PCM": -329.8}, "energy_without_thermal_terms_by_ωB97M-V_kJ_per_mol": -384.9, "centre": "Ge1", "centre's_charge": 0.79, "centre's_neighbours": [{"atoms": "Ge1–H2", "group": "H(O), which leaves", "length_ang": 2.876, "bond_order": 0, "charge": 0.37}, {"atoms": "Ge1–O3", "group": "O", "length_ang": 1.774, "bond_order": 0.88, "charge": -0.97, "hydrogen_bonds_accepted": 2}, {"atoms": "Ge1–H8", "group": "H", "length_ang": 1.55, "bond_order": 0.92, "charge": -0.14}, {"atoms": "Ge1–H9", "group": "H", "length_ang": 1.55, "bond_order": 0.92, "charge": -0.14}, {"atoms": "Ge1–H10", "group": "H", "length_ang": 1.55, "bond_order": 0.92, "charge": -0.14}], "imaginary_modes_counted_as_real_per_cm": ["7i"]}], "barrier": {"at_25_C_kJ_per_mol": {"ωB97M-V": 152.9, "PBE0-D3(BJ)": 128.0, "r²SCAN-D4": 97.7, "LC-ωPBE-D3(BJ)": 178.5, "CCSD(T)": 131.6, "ωB97M-V in C-PCM": 159.8}, "range_over_the_methods_kJ_per_mol": 80.8, "that_range_as_percent_of_ωB97M-V's_barrier": 53, "by_ωB97M-V_it_runs": "from the separate reactants to saddle 1", "its_parts_by_ωB97M-V_kJ_per_mol": {"energy_in_a_vacuum": 92.2, "the_continuum": 13.3, "zero_point_energy": 1.5, "thermal_enthalpy": -2.7, "minus_T_times_entropy": 48.6}, "the_same_rise_by_the_structures'_B3LYP-D4_kJ_per_mol": 124.5}, "rates": [{"celsius": 25, "barrier_by_ωB97M-V_kJ_per_mol": 152.9, "log10_of_the_rate_per_second_with_1_mol_per_L_of_etchant": {"ωB97M-V": -14.0, "PBE0-D3(BJ)": -9.6, "r²SCAN-D4": -4.3, "LC-ωPBE-D3(BJ)": -18.5, "CCSD(T)": -10.3, "ωB97M-V in C-PCM": -15.2}, "log10_of_the_dilute_rate_constant_from_the_separate_reactants_by_ωB97M-V_L_per_mol_s": -14.0}, {"celsius": 80, "barrier_by_ωB97M-V_kJ_per_mol": 161.4, "log10_of_the_rate_per_second_with_1_mol_per_L_of_etchant": {"ωB97M-V": -11.0, "PBE0-D3(BJ)": -7.3, "r²SCAN-D4": -2.8, "LC-ωPBE-D3(BJ)": -14.8, "CCSD(T)": -7.9, "ωB97M-V in C-PCM": -12.0}}], "net_reaction": {"about": "That bond's reaction with the neutral reagent, between separate molecules in the continuum with no explicit water, each at 1 mol/L but for water, which is pure. The path's own products may differ from these, as by taking up water. Against eight measured equilibria, ωB97M-V's net reactions are 28 kJ/mol (109%) too favourable for the four in which HF replaces a borate's OH, and 6 (47%) off on average for the rest.", "smiles": "OO + [GeH4] >> O + [OH][GeH3]", "free_energy_at_25_C_kJ_per_mol": {"ωB97M-V": -356.0, "PBE0-D3(BJ)": -351.0, "r²SCAN-D4": -351.1, "LC-ωPBE-D3(BJ)": -356.7, "CCSD(T)": -365.7, "ωB97M-V in C-PCM": -348.2}, "energy_without_thermal_terms_by_ωB97M-V_kJ_per_mol": -372.4}, "starts_in_the_search": 10540, "series": ["Ge–H, with H or SiH₃ on the centre, in which what changes is the number of SiH₃ groups on the centre", "Ge–H, with H or GeH₃ on the centre, in which what changes is the number of GeH₃ groups on the centre", "GeH₃–H with each etchant"], "structures_ang": {"the separate cluster": ["Ge 0.000 0.000 -0.001", "H 1.130 0.026 -1.045", "H -1.244 -0.674 -0.605", "H -0.348 1.440 0.415", "H 0.462 -0.792 1.236"], "the reactants' complex": ["Ge 0.752 0.836 -2.510", "H 1.431 0.979 -3.884", "O -1.005 -1.564 0.201", "O -0.483 -0.450 0.993", "O 2.135 -0.670 0.918", "O -1.104 -1.117 3.462", "O -1.934 1.632 0.328", "H 0.467 -0.654 -2.244", "H 1.680 1.389 -1.417", "H -0.573 1.618 -2.511", "H -1.368 0.831 0.570", "H 2.406 -0.180 0.128", "H 1.129 -0.582 0.934", "H -0.855 -0.877 2.514", "H -0.388 -1.692 3.767", "H -1.638 1.881 -0.560", "H -0.652 -1.380 -0.687"], "saddle 1": ["Ge -2.517 0.987 0.952", "H -1.192 0.286 1.656", "O 1.741 -0.527 1.423", "O 0.024 0.018 1.344", "O 2.729 0.874 -0.591", "O 1.347 -0.615 -2.526", "O -0.473 -1.658 -0.678", "H -3.558 1.202 2.071", "H -3.082 0.039 -0.123", "H -2.126 2.337 0.326", "H -0.321 -1.020 0.085", "H 2.353 0.352 0.183", "H 2.339 1.758 -0.510", "H 1.597 -1.451 1.162", "H 1.869 -0.047 -1.915", "H -1.400 -1.521 -0.924", "H 0.668 -1.015 -1.935"], "the products' complex": ["Ge -0.923 2.124 0.638", "H -1.402 -0.203 -0.983", "O -0.414 0.529 0.050", "O -2.016 -0.673 -1.637", "O 2.357 -1.930 0.343", "O -0.002 -1.372 1.757", "O 1.820 0.323 -1.241", "H -2.280 2.518 -0.001", "H -1.086 2.095 2.180", "H 0.136 3.192 0.264", "H -1.589 -1.526 -1.803", "H 2.267 -1.178 -0.285", "H 1.546 -1.847 0.895", "H -0.717 -2.013 1.629", "H -0.209 -0.610 1.110", "H 1.584 0.124 -2.159", "H 0.928 0.448 -0.759"]}, "run_times": ["search by a learned potential (OrbMol-v2) plus a model of solvation, 3 runs (12 to 17 atoms): 128 to 1,343 s each on 16 vCPUs (AMD EPYC).", "convergence of saddles, with the descents to their ends, by B3LYP-D4 in C-PCM water, in PySCF, 2 runs (17 atoms): 503 to 547 s each on 4 vCPUs (AMD EPYC, Intel Xeon).", "relaxation of the lowest candidates by B3LYP-D4 in C-PCM water, in PySCF, 8 runs (3 to 17 atoms): 17 to 298 s each on 4 vCPUs (AMD EPYC).", "search by a learned potential (OrbMol-v2) plus a model of solvation (17 atoms): 395 s on 32 vCPUs (AMD EPYC).", "vibrations by B3LYP-D4 in C-PCM water, in PySCF, 3 runs (17 atoms): 151 to 169 s each on 16 vCPUs (AMD EPYC, Intel Xeon).", "def2-TZVPD single points in PySCF, in four functionals in SMD water, and in ωB97M-V also in C-PCM and a vacuum, 10 runs (3 to 17 atoms): 18 to 307 s each on 4 vCPUs (AMD EPYC, Intel Xeon).", "search by a learned potential (OrbMol-v2) plus a model of solvation, 4 runs (3 to 6 atoms): 10 to 60 s each on 4 vCPUs (AMD EPYC).", "vibrations by B3LYP-D4 in C-PCM water, in PySCF, 6 runs (3 to 12 atoms): 7 to 170 s each on 4 vCPUs (AMD EPYC).", "search by a learned potential (OrbMol-v2) plus a model of solvation, with no result as it stopped with an error: 42 s on 16 vCPUs (Intel Xeon)."]}